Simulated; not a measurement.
{"formula": "InN", "space_group": "P6_3mc", "property": "Seebeck coefficient against doping and temperature", "of": {"carriers": "holes"}, "method": {"name": "Boltzmann equation at a constant relaxation time, on HSE06's bands with spin–orbit coupling, as our own script fitted them to its levels and r²SCAN's", "program": "The DFT code and BoltzTraP2 26.3.1", "known_error": "In our tests on five undoped semimetals at 300 K, it had the wrong sign in two, and missed the measured coefficients by 8 to 79 μV/K, while it gave another, Fe₂VAl, a false gap of about 1 eV. In our tests on 16 doped crystals with gaps under 1 eV in r²SCAN, it missed 66 measured coefficients by 20 μV/K in the median, and nine in ten by under 70."}, "notes": ["BoltzTraP2 interpolated the bands from 109 k-points that symmetry leaves distinct, and misses further points near the edges by about 1 meV.", "Each mass is that of one parabolic band with as many holes and the same conductivity or Seebeck coefficient. Those are of the holes alone, and count the undoped crystal's own among them.", "The values without an axis are for grains of all orientations side by side.", "While one sign of carrier conducts, the coefficient depends on how the relaxation time changes with energy, and not on its length. The second set of values has scattering in proportion to the density of states, which in doped crystals missed measurements by more, nearly always falling short, and sometimes had the wrong sign.", "Doping only moves the Fermi level in the static crystal's bands, which is crude at 10²¹ per cm³. Phonon drag and polarons are left out, and whether the crystal can be so doped or so heated isn't calculated."], "caution": "Some of these results are doubtful; see the notes after them.", "structure": {"cell": {"a": 3.548, "c": 5.722}, "sites": [["In", "2b", "1/3", "2/3", 0], ["N", "2b", "1/3", "2/3", 0.3794]], "relaxed_in": "r²SCAN", "starting_structure": "a measured one from the Crystallography Open Database"}, "values": {"net_doping_per_cm3": [1e+18, 1e+19, 1e+20, 1e+21], "seebeck_coefficient_microvolt_per_K": {"300 K": [609, 412, 222, 74], "600 K": [684, 505, 309, 132], "900 K": [-95, 519, 360, 175]}, "seebeck_coefficient_with_scattering_by_density_of_states_microvolt_per_K": {"300 K": [546, 350, 172, 51], "600 K": [-352, 420, 260, 97], "900 K": [-378, -402, 255, 133]}, "seebeck_coefficient_by_axis_microvolt_per_K": {"a": {"300 K": [606, 409, 220, 73], "600 K": [682, 503, 307, 131], "900 K": [-87, 519, 359, 174]}, "c": {"300 K": [615, 418, 227, 75], "600 K": [686, 508, 312, 134], "900 K": [-110, 519, 363, 176]}}, "conductivity_over_relaxation_time_1e18_per_ohm_m_s": {"300 K": [0.019, 0.19, 1.9, 20], "600 K": [0.02, 0.19, 1.9, 19], "900 K": [0.077, 0.2, 1.9, 19]}, "conductivity_over_relaxation_time_by_axis_1e18_per_ohm_m_s": {"a": {"300 K": [0.02, 0.2, 2.0, 20], "600 K": [0.02, 0.2, 2.0, 20], "900 K": [0.076, 0.2, 2.0, 19]}, "c": {"300 K": [0.018, 0.18, 1.8, 19], "600 K": [0.019, 0.19, 1.9, 19], "900 K": [0.079, 0.2, 1.9, 19]}}, "undoped_seebeck_coefficient_microvolt_per_K": {"600 K": -468, "900 K": -299}, "undoped_seebeck_coefficient_with_scattering_by_density_of_states_microvolt_per_K": {"600 K": -490, "900 K": -303}, "undoped_seebeck_coefficient_by_axis_microvolt_per_K": {"a": {"600 K": -465, "900 K": -296}, "c": {"600 K": -475, "900 K": -304}}, "undoped_conductivity_over_relaxation_time_1e18_per_ohm_m_s": {"600 K": 0.0093, "900 K": 0.14}, "undoped_conductivity_over_relaxation_time_by_axis_1e18_per_ohm_m_s": {"a": {"600 K": 0.0091, "900 K": 0.14}, "c": {"600 K": 0.0096, "900 K": 0.15}}, "undoped_carriers_of_each_sign_per_cm3": {"600 K": 2.7e+16, "900 K": 4.7e+17}, "fermi_level_below_the_valence_band_top_eV": {"300 K": [-0.11, -0.05, 0.02, 0.15], "600 K": [-0.29, -0.17, -0.04, 0.13], "900 K": [-0.47, -0.3, -0.12, 0.11]}, "conductivity_mass_in_electron_masses": {"300 K": [1.5, 1.5, 1.5, 1.4], "600 K": [1.5, 1.5, 1.5, 1.4], "900 K": [1.5, 1.5, 1.5, 1.5]}, "seebeck_mass_in_electron_masses": {"300 K": [2.4, 2.5, 2.5, 2.6], "600 K": [2.5, 2.5, 2.5, 2.6], "900 K": [2.5, 2.5, 2.6, 2.6]}, "highest_power_factor_over_relaxation_time_1e10_W_per_m_K2_s": {"300 K": 12, "600 K": 34, "900 K": 59}, "doping_at_that_power_factor_per_cm3": {"300 K": 4e+20, "600 K": 1e+21, "900 K": 1e+21}, "seebeck_coefficient_at_that_power_factor_microvolt_per_K": {"300 K": 124, "600 K": 132, "900 K": 175}, "gap_of_these_bands_eV": 0.68}, "ground_state": {"method": "r²SCAN", "program": "dft", "energy_above_hull_meV_per_atom": 0, "magnetic_order": "none"}, "notes_on_the_results": {"notes": ["The bands are r²SCAN's, corrected by a fit to HSE06's own levels at 69 k-points. Near the edges the fit misses a point that is left out of it by about 4 meV, on average.", "The bands have a gap of 0.68 eV, against a gap of 0.07 eV in r²SCAN with spin–orbit coupling.", "Within 0.3 eV of their top, the valence bands have maxima at Γ (one valley, shared by 2 bands) and at Γ (one valley, 0.03 eV lower).", "The undoped crystal's own electrons and holes change the coefficient by 10 μV/K or more up to 10¹⁸ per cm³ at 600 K and up to 10¹⁹ at 900 K, and the second set's often at heavier doping and lower temperature too. Those values, of which some even have their sign reversed, hang on the gap, and on giving electrons and holes the same relaxation time.", "The undoped values hang on the gap, and the coefficient above all on the assumption that electrons and holes have the same relaxation time. At 600 K they hold only for a perfect crystal, since a real one's defects can outnumber so few carriers. At 300 K the gap is too wide for the sums to give them.", "The highest power factor is sought among the dopings of 10¹⁷ to 10²¹ per cm³ that give the coefficient the carriers' own sign, and leave the Fermi level within 0.5 eV of the gap. At 600 and 900 K it is still rising at one of those limits.", "The remaining notes are on the crystal's structure and ground state.", "In r²SCAN, a gap as narrow as this crystal's is often half the real one, or less."]}, "run_times": {"this_property": ["r²SCAN+SOC single point with band energies, 7 runs (4 atoms, 1,008 k-points): from 27 s (bands at 10 k-points) to 51 s (bands at 64 k-points) on 4 vCPUs, summing to 4.2 min.", "Gaussian-process model of a hybrid's correction to the bands, 3 runs: 2 s each on 4 vCPUs (AMD EPYC), summing to 6 s.", "HSE06+SOC single point with band energies, 2 runs (4 atoms, 144 k-points, light settings): 3.0 min (bands at 20 k-points) and 4.4 min (bands at 28 k-points) on 16 vCPUs (AMD EPYC).", "BoltzTraP2, band interpolation and Boltzmann transport (4 atoms, 12 bands, 109 irreducible k-points): 55 s on 4 vCPUs (AMD EPYC).", "BoltzTraP2, band interpolation and search for valleys (4 atoms, 12 bands, 109 irreducible k-points): 39 s on 4 vCPUs (AMD EPYC).", "Together these used 2.4 vCPU-hours."]}}